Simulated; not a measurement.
{"formula": "Sc3PuS6", "space_group": "P2_1/m", "property": "Bader charges", "method": {"name": "r²SCAN, with Bader's analysis of the density", "program": "our DFT code", "known_error": "In our tests on over 100 crystals, our DFT code's and VASP's mean charges of an element differed by 0.01 e in the median, and by about 0.3 e at most, in perchlorates, where our DFT code's match a calculation with all the electrons."}, "notes": ["Sites are numbered by element in the order of the structure's list, and are given only where an element's atoms differ by 0.05 e or more.", "A Bader charge is not an oxidation state: in a salt it's usually smaller, and in an alloy it also counts how the atoms share the space.", "Our own script averages the atoms' charges, and gives any maximum of the density on a bond between two like atoms of a non-metal or metalloid to those atoms.", "The values leave out spin–orbit coupling.", "The remaining notes are on the crystal's structure and ground state.", "A partly filled 5f shell has several states in r²SCAN, and a calculation can end in one that is up to 0.1 eV per atom above the lowest, with another gap and another ranking of the magnetic orders.", "r²SCAN puts the filled 5f levels of plutonium too high and the empty ones too low, so the real gap may be much wider than r²SCAN's.", "The ground state's band edges weren't searched for again with spin–orbit coupling, so its gap with that may be too wide. The ground state's two gaps alone don't show whether spin–orbit coupling has inverted the bands.", "With spin–orbit coupling a gap in r²SCAN is usually too narrow, unless the bands are inverted, so it needn't be nearer the real one than the gap without.", "r²SCAN can choose the wrong magnetic order, or give one to a crystal that really has none."], "caution": "The crystal's structure or ground state is in some doubt; see the notes after the results.", "values": {"mean_charges_e": {"Sc": 1.88, "Pu": 1.83, "S": -1.25}, "charges_of_unlike_sites_e": {"S1": -1.22, "S2": -1.28, "S3": -1.23, "S4": -1.27, "S5": -1.22, "S6": -1.26}, "mean_basin_volumes_Å3": {"Sc": 10.2, "Pu": 19.3, "S": 26.0}}, "structure": {"cell": {"a": 10.652, "b": 3.788, "c": 10.824, "beta": 109.18}, "sites": [["Sc", "2e", 0.055, 0.25, 0.1633], ["Sc", "2e", 0.3411, 0.25, 0.9128], ["Sc", "2e", 0.8219, 0.25, 0.4992], ["Pu", "2e", 0.447, 0.25, 0.3041], ["S", "2e", 0.0237, 0.25, 0.387], ["S", "2e", 0.108, 0.25, 0.9421], ["S", "2e", 0.3753, 0.25, 0.5368], ["S", "2e", 0.581, 0.25, 0.9104], ["S", "2e", 0.7013, 0.25, 0.2482], ["S", "2e", 0.7715, 0.25, 0.7322]], "relaxed_in": "r²SCAN", "starting_structure": "a calculated one from the Alexandria database"}, "ground_state": {"method": "r²SCAN", "program": "our DFT code", "energy_above_hull_meV_per_atom": 16, "magnetic_order": "antiferromagnetic", "kind_of_order_is_decided_in_this_method": false}, "notes_on_the_results": {"notes": ["The remaining notes are on the crystal's structure and ground state.", "The ground state's moments on plutonium are the spins alone, without the orbital moments that spin–orbit coupling brings. The real moments on plutonium, and their order, may be quite different, or they may vanish.", "The magnetic order is undecided, since the lowest states are too close to rank with confidence.", "The gap depends on the order: in r²SCAN and on the same k-points, another state, with a net moment of 5.0 μB per formula unit, has a gap that is 0.12 eV narrower."]}, "run_times": {"this_property": ["Our DFT code, r²SCAN single point with Bader charges (40 atoms, 50 k-points, spin-polarised): 11 min on 16 vCPUs (Intel Xeon)."]}}